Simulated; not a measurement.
{"formula": "GaBr3", "space_group": "P2_1/c", "property": "relaxed structure and ground state", "method": {"name": "optB86b-vdW", "program": "VASP 6.6.1", "in_general": "The crystal is relaxed with density functional theory in VASP, a plane-wave PAW code, using optB86b-vdW, a nonlocal van der Waals functional, with spin. DFT starts from a learned potential's guess (PET-MAD or PET-OMat) where that lies near the starting structure, and from the starting structure too where the guess goes far. A few collinear magnetic orders are tried wherever a moment survives, and the relaxation keeps the starting symmetry unless such an order lowers it. All this is at 0 K, for perfectly ordered crystals, without zero-point energy, spin–orbit coupling or a Hubbard U. VASP gives the energies, forces and stresses, and our own optimiser moves the atoms and the cell, with the stress corrected for the finite cutoff."}, "values": {"volume_Å3_per_atom": 31.89, "density_g_per_cm3": 4.03, "formation_energy_eV_per_atom": -0.778, "band_gap_eV": 2.91, "least_direct_gap_eV": 2.92, "magnetic_order": "none"}, "structure": {"cell": {"a": 8.855, "b": 5.536, "c": 10.922, "beta": 107.67}, "sites": [["Ga", "4e", 0.2024, 0.0012, 0.0498], ["Br", "4e", 0.0006, 0.7296, 0.3819], ["Br", "4e", 0.3314, 0.2428, 0.4502], ["Br", "4e", 0.3321, 0.7538, 0.7132]], "relaxed_in": "optB86b-vdW", "starting_structure": "a measured one from the Crystallography Open Database", "before_relaxation": {"space_group": "P2_1/c", "cell": {"a": 8.874, "b": 5.637, "c": 11.006, "beta": 107.81}, "sites": [["Ga", "4e", 0.2005, 0.0022, 0.0496], ["Br", "4e", 0.0014, 0.7233, 0.385], ["Br", "4e", 0.3276, 0.2485, 0.4531], ["Br", "4e", 0.3297, 0.7439, 0.7096]]}}, "measured": ["Measured at an unlisted temperature: a = 8.874 Å, b = 5.637 Å, c = 11.006 Å and β = 107.81° (Zeitschrift für Kristallographie 219, 88, 2004; COD 8103998). The relaxed volume is 2.7% smaller. In the measured cell, the relaxed fractional coordinates put every atom within 0.07 Å of its measured place."], "notes_on_the_results": {"notes": ["Relaxed GaBr₃: space group P2_1/c, 16 atoms in the primitive cell, 31.89 Å³ per atom, 4.03 g/cm³", "Neighbours: Ga has 4 Br (2 at 2.29 and 2 at 2.49 Å) [GaBr₄ tetrahedron, angles 93 to 123°]. Br1 has 2 Ga at 2.49 Å (87° apart). Br2 has 1 Ga at 2.29 Å. Br3 has 1 Ga at 2.29 Å. The shortest Ga–Ga distance is 3.42 Å.", "The strongest bonds, judged by their lengths, form separate Ga₂Br₆ groups, and the shortest contact between those is Br–Br at 3.78 Å.", "Formation energy: −0.778 eV per atom, from α-Ga (space group Cmce) and solid Br₂ (space group Cmce).", "Magnetism: no moments survive from a start with parallel spins.", "Band gap (optB86b-vdW): 2.91 eV, indirect, from a point near k = (0.42, 0.41, 0.16) to Γ. The least direct gap is 2.92 eV, at Γ. Here k is in the reciprocal axes of the conventional cell."]}, "run_times": {"this_calculation": ["VASP, optB86b-vdW single point (16 atoms, 12 k-points, spin-polarised, light settings): 45 s on 32 vCPUs (AMD EPYC).", "The learned potential PET-OMat, finite-difference Hessian to precondition DFT's relaxation, 2 runs (16 atoms): 11 to 12 s each on 4 vCPUs (AMD EPYC).", "VASP, optB86b-vdW relaxation, 2 runs (16 atoms): 3.7 min (48 k-points, 3 steps) and 4.1 min (12 k-points, 7 steps) on 32 vCPUs (AMD EPYC).", "VASP, optB86b-vdW single point with band energies (16 atoms, 24 k-points, bands at 118 k-points): 4.6 min on 32 vCPUs (Intel Xeon).", "Together these used 7.0 vCPU-hours."]}}